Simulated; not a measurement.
{"material": "amorphous Al₅₉Ti₂₉Hf₁₂ oxide", "nominal_atomic_percent": {"Al": 21.81, "Hf": 4.44, "O": 63.03, "Ti": 10.72}, "how_its_cells_were_made": "The learned potential PET-MAD-S 1.6 cooled 6 melts of about 101 atoms (starting temperature 3000 to 3500 K) at 66 to 77 K/ps, with its pressure corrected to DFT's, to 45% of their starting temperature, and then to 300 K in a few ps. VASP, in r²SCAN+rVV10 without spin, then relaxed each glass's atoms and volume at 0 K. Springs kept the hot anions from pairing. So fast a quench leaves more disorder than a real glass has, and the composition may really crystallise or unmix.", "cell": "Number 6 of 6. One cell's values scatter about the glass's.", "atoms_in_the_cell": {"Al": 22, "Hf": 5, "O": 65, "Ti": 11}, "structure": {"method": "A learned potential's quench, last relaxed in r²SCAN+rVV10 by our DFT code.", "cubic_cell_side_angstrom": 10.503, "positions_angstrom": {"Al": [[7.66, 1.38, 6.66], [4.73, 0.33, 2.22], [2.77, 2.48, 5.76], [3.11, 9.81, 10.13], [0.54, 4.32, 10.13], [2.53, 4.76, 4.12], [3.64, 2.92, 1.71], [1.92, 1.45, 3.11], [9.16, 6.2, 8.93], [5.11, 4.55, 9.89], [7.6, 6.92, 3.55], [6.61, 2.07, 2.43], [1.89, 1.53, 8.59], [9.51, 0.64, 8.7], [10.49, 0.47, 5.9], [4.43, 6.95, 3.31], [10.41, 9.34, 3.12], [0.96, 1.49, 0.49], [2.87, 5.73, 0.65], [10.5, 6.03, 5.07], [1.2, 7.49, 9.66], [8.1, 8.87, 7.68]], "Hf": [[8.51, 8.58, 0.48], [10.2, 5.99, 2.17], [5.06, 7.29, 8.15], [2.19, 5.0, 7.61], [7.84, 3.24, 9.71]], "O": [[1.41, 2.85, 9.82], [2.31, 6.13, 9.54], [9.69, 10.14, 4.49], [4.14, 5.54, 4.33], [1.08, 6.57, 6.32], [1.68, 0.28, 9.89], [6.42, 0.28, 2.66], [1.24, 5.1, 1.08], [2.82, 3.25, 3.28], [2.51, 2.78, 7.51], [2.09, 8.45, 0.28], [0.31, 1.87, 2.21], [8.29, 1.92, 8.27], [9.46, 4.81, 5.76], [9.41, 2.01, 5.74], [5.05, 1.95, 1.55], [9.8, 1.4, 10.34], [3.9, 4.32, 0.71], [7.22, 8.5, 4.22], [6.58, 8.52, 0.69], [3.9, 8.95, 6.26], [1.54, 1.41, 4.92], [8.82, 10.33, 6.96], [1.53, 10.1, 2.93], [1.41, 9.44, 5.67], [8.7, 7.15, 7.35], [0.26, 5.15, 8.58], [5.99, 6.68, 2.6], [8.32, 6.78, 1.8], [8.81, 9.52, 9.23], [5.86, 3.06, 9.17], [7.72, 6.96, 9.72], [10.11, 7.1, 10.29], [3.38, 6.67, 7.23], [4.53, 3.22, 5.98], [7.09, 5.64, 4.78], [4.96, 6.43, 9.99], [3.6, 8.49, 3.73], [0.5, 0.9, 7.64], [6.31, 8.87, 7.62], [8.24, 2.07, 3.34], [1.09, 5.63, 3.73], [6.08, 5.92, 7.12], [8.23, 4.76, 8.33], [9.4, 6.89, 4.01], [4.05, 9.04, 8.85], [7.04, 0.6, 5.21], [2.52, 1.63, 1.39], [9.03, 9.63, 2.09], [9.45, 4.14, 0.37], [7.61, 2.35, 1.0], [0.67, 7.87, 2.39], [6.67, 4.78, 0.26], [3.77, 1.04, 8.74], [3.86, 9.71, 1.23], [2.09, 4.19, 5.69], [5.93, 1.18, 7.42], [4.01, 4.4, 8.46], [5.97, 3.43, 3.46], [7.22, 3.42, 5.96], [3.27, 6.78, 1.98], [1.21, 8.45, 8.23], [3.62, 0.83, 6.23], [9.4, 4.22, 3.05], [3.69, 0.72, 3.6]], "Ti": [[9.25, 2.74, 1.88], [8.72, 3.33, 4.81], [2.06, 8.05, 6.76], [5.67, 4.31, 4.9], [4.72, 10.27, 7.47], [6.52, 6.64, 0.69], [7.75, 10.17, 3.91], [4.6, 2.59, 7.85], [3.04, 10.07, 4.94], [2.45, 8.57, 2.12], [7.79, 5.52, 6.68]]}}, "density": {"method": "The volume that VASP's r²SCAN+rVV10 gave after the learned potential's quench.", "known_error": "It was 4% from the measured density (root mean square) in 45 oxide glasses and dense films.", "g_per_cm3": 4.38}, "thermal_conductivity": {"method": "Calculated by the harmonic theory of Allen and Feldman, in r²SCAN+rVV10 without spin, by our plane-wave PAW DFT code. That relaxed the cell's atoms again at its volume, to 0.003 eV/Å, and found its force constants by perturbation theory, at 500 eV and Γ. They were interpolated to 4×4×4 wavevectors, with the long-ranged forces of the Born charges. A mode's diffusivity sums its couplings to the others by the heat flux, and we gave that sum's delta function a Gaussian's standard deviation of 1.3 meV, which is four spacings of the lower half of the modes. The modes have Bose–Einstein statistics, and the structure is frozen at every temperature. Anharmonicity, the long free paths of sound waves, any electrons' heat and a film's interfaces are left out.", "known_error": "It usually reads low, and it failed its check on films. For about 55 bulk oxide glasses at room temperature, it gave a median 0.8 of the measured value, and 0.65 to 1.1 for eight in ten. About a quarter of those were measured as diffusivities, which we multiplied by our own heat capacities. For 19 oxide and nitride films the median was 0.8 too, but that range was 0.5 to 1.6, and it predicted the changes between one laboratory's films no better than assuming none. In–Zn and In–Ga–Zn oxides read 0.45 to 0.75, and no oxide of Hf or Zr could be checked. Other temperatures are nearly unchecked, and the cold values can be much lower still, as Si₃N₄'s was at 100 K.", "cautions": ["Some of these results are doubtful; see the notes after them."], "at_300_k_w_per_m_k": 1.17, "along_x_y_and_z_at_300_k_w_per_m_k": [1.15, 1.15, 1.19], "by_temperature_w_per_m_k": {"100 K": 0.484, "150 K": 0.731, "200 K": 0.921, "250 K": 1.06, "300 K": 1.17, "400 K": 1.3, "500 K": 1.38, "600 K": 1.43}, "notes_on_the_results": {"cautions": ["In this cell, some interpolated modes away from Γ are imaginary, and are left out."]}}, "dielectric_response": {"method": "Perturbation theory in r²SCAN+rVV10 by our DFT code, on a shifted 2×2×2 mesh, with the ions' part from the harmonic modes at Γ. One soft mode can dominate that part in a cell.", "known_error": "These weren't themselves checked against measurements. In 356 oxide cells both constants were a median 2% above those of a method in VASP, whose static constant erred by about 25% against measured oxides. That one was 1.6 to 1.8 times too high for five of nine films with much La or Zr, and only 0.4 to 0.6 of the four highest measured constants, those of Nb₂O₅, SrTa₂O₆, LaLuO₃ and a bismuth borate.", "electronic_dielectric_constant": 3.77, "static_dielectric_constant": 15.1, "mean_born_charges_e": {"Al": 3.01, "Hf": 4.92, "O": -2.14, "Ti": 4.37}}, "run_times": ["r²SCAN+rVV10 relaxation, perturbation theory with a field and Allen–Feldman sums in our DFT code (103 atoms): 552 s on 16 vCPUs (AMD EPYC)."]}